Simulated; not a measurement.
{"formula": "Rb2AgBrCl3", "space_group": "Amm2", "property": "magnetic ground state among collinear orders", "method": {"name": "r²SCAN+rVV10", "program": "dft", "known_error": "On insulators without a U in our tests, it told rightly whether a magnet has a net moment or is an antiferromagnet in 124 of 135, missed measured ordered moments by 0.4 μB on average, and gave an order to 9 of 22 that really have none. Its competing phases and elements may have used any of our builds. Put on one zero, their energies agreed within 0.13 meV per atom in nine of ten, but about one magnetic run in fifty ended in another state."}, "notes": ["The moments are spins alone, and a site's is that within a sphere whose radius is about 0.4 of its atom's shortest bond.", "A label such as Cl1 counts that element's sites, in the structure's order.", "Without a U, the gap in r²SCAN+rVV10 of a compound with moments on an open d shell can be several times too narrow."], "caution": "Some of these results are doubtful; see the notes after them.", "values": {"magnetic_order": "antiferromagnetic", "kind_of_order_is_decided_in_this_method": true, "net_moment_μB_per_formula_unit": 0.0, "site_moments_μB": {"Ag": [0.33, -0.33], "Br": [0.13, -0.13], "Cl1": [0.11, -0.11], "Cl2": [0.12, -0.12]}, "list_of_orders": [{"order": "the ground state's order (spins opposed in all of the Ag–Ag pairs at 4.20 Å and all at 7.45 Å)", "energy_meV_per_magnetic_atom": -29}, {"order": "spins opposed in none of the Ag–Ag pairs at 4.20 Å and all at 7.45 Å", "energy_meV_per_magnetic_atom": -28}, {"order": "spins opposed in all of the Ag–Ag pairs at 4.20 Å and half at 7.45 Å", "energy_meV_per_magnetic_atom": -16.0}, {"order": "spins opposed in none of the Ag–Ag pairs at 4.20 Å and half at 7.45 Å", "energy_meV_per_magnetic_atom": -15.1}, {"order": "parallel spins", "energy_meV_per_magnetic_atom": 0}]}, "structure": {"cell": {"a": 4.204, "b": 10.802, "c": 10.275}, "sites": [["Rb", "4d", 0, 0.2394, 0], ["Ag", "2b", 0.5, 0, 0.2535], ["Br", "2b", 0.5, 0, 0.5029], ["Cl", "2b", 0.5, 0, 0.0138], ["Cl", "4e", 0.5, 0.2258, 0.2521]], "relaxed_in": "r²SCAN+rVV10", "starting_structure": "a calculated one from the Open Quantum Materials Database"}, "ground_state": {"method": "r²SCAN+rVV10", "program": "dft", "energy_above_hull_meV_per_atom": 52}, "notes_on_the_results": {"notes": ["By their coarse meshes of k-points, the list's energies can be several meV off.", "Spins are opposed in all of the Ag–Ag pairs at 4.20 Å. The spins form alternating (120) layers, 3.3 Å apart.", "This is the lowest state found from seven collinear starts. The list's distances and energies, per Ag, are from rougher runs with fewer k-points, on the structure relaxed from parallel spins. With the full k-points, and relaxed only where that promised a gain, this state lies 29 meV per Ag below parallel spins. Relaxing this order promised next to no gain, so its structure is the one to which the parallel start relaxed. The list leaves out further states, from −1.0 up. In the list, the state at 0 is a metal."]}}